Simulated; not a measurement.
{"formula": "ScNbFeRu", "space_group": "P4mm", "property": "magnetic moments under pressure", "method": {"name": "r²SCAN, from cells of slightly less and more volume with the shape and atoms relaxed, at 0 K", "program": "dft", "known_error": "In our tests of r²SCAN on three strongly magnetic metals, the net moment's fall with pressure was within 12% of the measured one in two of them, but three times too small in YFe₂, and in 29 crystals whose d ln m/d ln V was 1 or more, another meta-GGA found no magnetic order in half, and typically differed by a factor of two in the rest."}, "notes": ["The remaining notes are on the crystal's structure and ground state.", "r²SCAN puts the magnetic metals Cr, Fe and Co too low in energy beside many of their compounds, so one that has been made can seem unstable, most of all where that element is among its competing phases.", "r²SCAN can give a metal moments that are too large, or that the real one lacks, and can choose the wrong order."], "caution": "The crystal's structure or ground state is in some doubt; see the notes after the results.", "structure": {"cell": {"a": 3.135, "c": 6.309}, "sites": [["Sc", "1a", 0, 0, 0], ["Nb", "1a", 0, 0, 0.4871], ["Fe", "1b", 0.5, 0.5, 0.2668], ["Ru", "1b", 0.5, 0.5, 0.7333]], "relaxed_in": "r²SCAN", "starting_structure": "a calculated one from the Alexandria database"}, "values": {"log_moment_slope_with_log_volume": 3.25, "hydrostatic_bulk_modulus_GPa": 161}, "ground_state": {"method": "r²SCAN", "program": "dft", "energy_above_hull_meV_per_atom": 98, "magnetic_order": "antiferromagnetic", "kind_of_order_is_decided_in_this_method": false}, "notes_on_the_results": {"notes": ["With 2% less and more volume (steps of 0.02 in ln V), and the shape and atoms relaxed, in the same magnetic order, the pressure changes by +3.37 and −3.08 GPa, which is a bulk modulus of 161 GPa. Each 1% of volume changes a by 0.31% and c by 0.39%.", "The integral of the spin density's size, which is 0.55 μB per atom, changes by −6.42% when squeezed and by +6.58% when stretched, so d ln m/d ln V is 3.25.", "The remaining notes are on the crystal's structure and ground state.", "The magnetic order is undecided, since the lowest states are too close to rank with confidence."]}, "run_times": {"this_property": ["r²SCAN relaxation in a fixed cell, 5 runs (16 atoms, 484 k-points, spin-polarised): from 73 s (3 steps) to 2.2 min (4 steps) on 16 vCPUs (Intel Xeon), summing to 9.6 min."]}}